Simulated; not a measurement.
{"step": "Rh(C2H4)2(Cp)* → Rh(C2H4)(Cp)* + C2H4*", "covered_by": "(Cp)*, 3 in the cell, or 1.7 a nm²", "abbreviations": {"Cp": "cyclopentadienyl, C5H5"}, "face": "Rh(211)", "about": "Part of a network of reactions for the thermal atomic layer deposition of Rh on itself. The slab was cut from the crystal at rev-vdW-DF2's lattice (a = 3.811 Å), and is 8.4 Å thick, with its lowest 50% of atoms held. It has (111) terraces three atoms wide, between (100) steps. In rev-vdW-DF2's tests of this slab with Cl, CO and an adatom, a finer k-mesh than the energies' moved an energy of adsorption by up to 0.02 eV (1.3%), a wider cell (where the site was the same) by 0.006 eV (0.4%), and more held layers by 0.03 eV (1.7%), where the percentages are of those energies' mean size. The clean slab has no moment in rev-vdW-DF2, but r²SCAN+rVV10 has a magnetic state that is 2 meV an atom lower, which isn't used.", "method": "Plane-wave PAW DFT in our DFT code. rev-vdW-DF2 made the structures and vibrations, from starts that learned potentials proposed, and r²SCAN+rVV10, optB88-vdW and RPBE are single points on those structures. optB88-vdW is close kin to rev-vdW-DF2, so their agreement shows little. RPBE has no dispersion, so it binds large fragments too weakly, to the slab and to each other. A star marks what is adsorbed. Energies are electronic, with no zero-point energy unless they say so. PET-MAD ran with D3 dispersion. The slab is Rh120, with its lowest 60 atoms held, in a cell of 1.78 nm² by 25 Å, with a dipole correction. Its k-mesh is 2×2 shifted for structures and 2×2 shifted for energies, which are extrapolated from a Gaussian smearing of 0.2 eV. Each energy had a search for lower electronic states. rev-vdW-DF2's also tested for a magnet, and the other methods have spin only where it found one. In a bond or a structure the slab's atoms are marked (s) and the layer's (l), and z is from the slab's highest atom under the layer alone. Atoms count as bonded within 1.22 times the sum of their covalent radii plus 0.1 Å, and hollows of different stacking aren't told apart. Wavenumbers are with the slab held still, so by the reduced mass the stretch of a bond to one of its atoms is too low, by up to about half where that atom is much the lighter. The layer is held still too, so the stretch of a heavy atom's bond to one of its light atoms can be several times too low. The layer's copies are spectators, and whatever the equation names is added to them. Every structure has that same count, which stay whole on the slab but are arranged anew, and its energy is taken against the layer alone, as its own search arranged it, which needn't be the lowest way. What is added can squeeze the spectators into the rest of a small cell, which can cost more than on a wide face at this coverage. Only a metal atom that is added, bare or in a complex, may bond to spectators, and not if one of its ligands is their like. Any other bond to one counts as another species, and so as another step. Whether such a layer would form, or last at a process's temperature, isn't tested here. Each reactant and product is at its lowest found, in a cell of its own with the whole layer. But Rh(C2H4)2(Cp)* was sought by landing the free molecule, so a lower form may lie behind a barrier. A path may pass through such a form, and the values still count from the given one.", "the_layer_alone_in_rev-vdW-DF2": {"copies_by_their_bonds": {"C to 1 Rh (×5)": 3}}, "search": "The learned potential PET-MAD began 32 scans, tried tops in 64 further arrangements of the spectators, and refined the lowest. DFT tried 3 of its lowest paths, and a lower one may exist. Moves between sites, of the spectators too, are taken to be faster than the step.", "known_errors": ["Against 15 barriers of small molecules on Ru, Rh, Ir and NiAl, derived from measurements (three are those of functionals that match molecular beams, one of them RPBE), the mean absolute error was 0.41 eV (46% of the mean size) in rev-vdW-DF2, 0.50 (55%) in r²SCAN+rVV10, 0.35 (39%) in optB88-vdW and 0.16 (18%) in RPBE. On average rev-vdW-DF2 put the 7 from the gas 0.56 eV (77%) too low, the 5 splittings on the surface 0.29 eV (31%) too low and the 3 recombinations 0.28 eV (22%) too high. In rev-vdW-DF2, 29 differences between them of over 0.2 eV (0.87 on average) were 58% off, and 86% had the right sign. So rev-vdW-DF2 missed our pass mark (0.2 eV and 25%, with differences under 50% off and 85% right in sign). RPBE met it. Trends between faces are barely tested. No measured case had a halogen, a precursor or a large ligand, or was on Mo or a silicide.", "In all 26 whole reactions that were checked against tabulated enthalpies (of metal halides, carbonyls and RuO₄), all four methods put the way from the gaseous precursor to the film too far uphill, by a mean 1.6 to 1.9 eV a molecule (47% to 57% of the mean size). Their spread doesn't show this error, and how it's shared among the steps is unknown.", "That check is of clean faces. Among spectators only two values were checked, water's binding among O on Ru and CO's barrier to burning among O on Rh (with 0.44 of a layer, against the measured 0.5), and the mean absolute error was 0.18 eV (20% of the mean size) in rev-vdW-DF2, 0.33 (37%) in r²SCAN+rVV10, 0.18 (21%) in optB88-vdW and 0.27 (30%) in RPBE. These are too few for a pass.", "A lower arrangement may exist. A fragment that is no step's reactant has seldom had such a start.", "Of 161 random states and tops on covered faces, a search twice as long from another seed found one lower by over 0.1 eV for 29 (18%), by 1.12 eV at most, and only a higher one for 25. It found one for 1 of the 2 that had none.", "In 14 random cases with no spin in the narrower cells, VASP's r²SCAN+rVV10 gave the saddles' heights over their two ends within 0.008 eV of this program's on average (1.0% of their mean size), and 0.04 eV at worst."], "outcome": "The top is a saddle that was converged on DFT's forces, with a negative curvature along its mode. DFT relaxations from its two sides gave the structures before and after it. Those could stop at 0.05 eV/Å, so either may be a shelf and no true minimum.", "top_above_the_reactants_eV": {"covered": {"rev-vdW-DF2": 0.01, "r²SCAN+rVV10": 0.01, "optB88-vdW": 0.02, "RPBE": 0.02, "range": "0.01 eV, of values near zero (0.01 eV without RPBE)"}}, "top_above_the_free_molecule_eV": {"covered": {"rev-vdW-DF2": -2.66, "r²SCAN+rVV10": -3.27, "optB88-vdW": -2.53, "RPBE": 0.91, "range": "4.18 eV, 178% of their mean size (0.74 eV without RPBE)", "signs": "differ, but only by RPBE's"}}, "entrance": "PET-MAD pressed the molecule through the layer onto the slab and lifted it off in several ways, and DFT relaxed only the highest point of the lowest one or two, with the height of its centre held and springs that keep its bonds from stretching far, which can raise it. A point whose layer then moved by over 0.8 Å is passed over, so the easiest way in may be lower. It lay 5.0 Å from the slab, and at -0.27 eV against the free molecule in rev-vdW-DF2. So no clear barrier over the gas was seen, but the potential may hide one further in.", "rates": {"about": "By transition-state theory, at kT/h over the highest in free energy of the top and the two sides, with no tunnelling, diffusion or count of equivalent paths. Where two fragments meet, a constant is per site, and is to be multiplied by both coverages. The adsorbate's atoms vibrate harmonically on a rigid slab, with imaginary modes and those under 50 cm⁻¹ raised to that, which understates the entropy of what is loosely bound. They leave out the layer's own vibrations and the entropy of its arrangements. The products apart have no energy here, so no rise to them is counted.", "°C": [200, 300, 400], "forward": {"rev-vdW-DF2_zero_point_change_to_the_top_eV": -0.01, "rev-vdW-DF2_prefactor_over_the_top_at_300_°C_per_s": "3.1e+12", "log10_rate_constant_per_s": {"rev-vdW-DF2": [12.5, 12.5, 12.5], "r²SCAN+rVV10": [12.6, 12.6, 12.6], "optB88-vdW": [12.5, 12.5, 12.5], "RPBE": [12.4, 12.4, 12.5], "range": [0.2, 0.2, 0.1], "range_without_RPBE": [0.1, 0.1, 0.1]}}, "from_the_gas": {"about": "Of an ideal gas that is trapped at every collision, and then either leaves or takes this step, on 15 sites a nm². It assumes a free way to where the path begins, which may be a ready hole in the layer, so the real chance may be orders of magnitude lower.", "collisions_per_site_and_s_at_10_Pa": [5400.0, 4900.0, 4500.0], "log10_chance_per_collision_if_the_way_in_is_free": {"rev-vdW-DF2": [0.0, 0.0, 0.0], "r²SCAN+rVV10": [0.0, 0.0, 0.0], "optB88-vdW": [0.0, 0.0, 0.0], "RPBE": [-15.9, -14.3, -13.2], "range": [15.9, 14.3, 13.2], "range_without_RPBE": [0.0, 0.0, 0.0]}}}, "in_rev-vdW-DF2": {"apart": {"Rh(C2H4)2(Cp)*": "Rh to 5 Rh; C to 1 Rh (×5)"}, "along_the_path": {"before": {"eV_against_the_top_on_the_structures_mesh": -0.01, "parting_Rh1–C11_Å": 2.23, "bonded": "Rh to 5 Rh; C to 1 Rh (×5)"}, "top": {"eV_against_the_top_on_the_structures_mesh": 0.0, "parting_Rh1–C11_Å": 2.32, "bonded": "Rh to 5 Rh; C to 1 Rh (×5)"}, "after": {"eV_against_the_top_on_the_structures_mesh": -0.45, "parting_Rh1–C11_Å": 3.13, "bonded": "Rh to 5 Rh; C to 1 Rh (×6)"}}, "at_the_top": {"bonds_to_the_slab_Å": {"Rh1–Rh(s)": [2.68, 2.7, 2.72, 2.76, 2.78], "C8–Rh(s)": [2.12], "C16–Rh(s)": [2.2], "C18–Rh(s)": [2.03], "C20–Rh(s)": [2.23], "C22–Rh(s)": [2.12]}, "own_bonds_Å": {"Rh1–C2": 2.16, "Rh1–C5": 2.18, "C2–C5": 1.4, "Rh1–C11": 2.32, "C8–C11": 1.45, "Rh1–C14": 2.17, "C14–C16": 1.48, "C16–C18": 1.48, "C18–C20": 1.49, "C14–C22": 1.5, "C20–C22": 1.49}, "bader_charge_e": -0.39, "bader_charges_e": {"Rh1": 0.27, "C2": -0.1, "C5": -0.1, "C8": -0.12, "C11": -0.11, "C14": -0.08, "C16": -0.1, "C18": -0.1, "C20": -0.09, "C22": -0.09}, "work_function_eV": {"the_layer_alone": 4.18, "with_it": 3.91}, "wavenumbers_cm-1": "102i 90 102 125 142 149 166 172 181 204 224 287 305 314 347 354 402 438 442 554 575 586 653 693 728 733 735 759 781 806 853 860 886 899 902 907 916 929 939 958 971 1013 1039 1096 1160 1182 1192 1199 1203 1206 1267 1284 1357 1389 1427 1456 2829 2922 2937 2941 2950 2984 2994 2997 3003 3032 3072 3081 3098", "to_the_nearest_spectators_Å": ["H10–H(l) 1.85", "H3–H(l) 2.01", "H9–H(l) 2.53"], "structure_Å": "Rh1 0.00 0.00 0.91; C2 1.26 -1.53 1.77; H3 2.09 -1.82 1.10; H4 0.65 -2.38 2.09; C5 1.41 -0.36 2.52; H6 0.91 -0.25 3.49; H7 2.30 0.27 2.38; C8 -2.79 -1.18 1.95; H9 -3.54 -0.37 1.95; H10 -3.24 -2.13 2.26; C11 -1.48 -0.84 2.48; H12 -0.96 -1.67 2.96; H13 -1.42 0.08 3.08; C14 -0.15 1.97 1.80; H15 0.24 1.71 2.80; C16 -1.60 2.23 1.75; H17 -2.24 1.79 2.54; C18 -1.81 3.66 1.46; H19 -2.36 4.27 2.19; C20 -0.52 4.18 0.94; H21 -0.30 5.24 1.14; C22 0.54 3.18 1.22; H23 1.40 3.54 1.81; Rh(s) -0.27 1.42 -1.47; Rh(s) 0.27 -1.23 -1.48; Rh(s) 2.08 0.55 -0.75; Rh(s) -2.37 1.10 0.04; Rh(s) -1.96 -1.61 0.05; Rh(s) -3.10 3.62 -0.11; Rh(s) -0.83 4.11 -1.26; Rh(s) 1.54 3.16 -0.65; H(l) -3.27 -3.97 2.06; H(l) 3.61 -2.52 2.23; H(l) -5.98 -0.56 1.32"}}, "notes": ["On the clean face's lowest proposed path DFT found no saddle, as it only falls towards the products, so there is no top to compare.", "In RPBE the reactant lies above the free molecule at this structure, so barriers and rates from that state mean little there."], "doubts": ["Some of these results are doubtful; see the notes after them."], "notes_on_the_results": {"doubts": ["Rh(C2H4)2(Cp)* has a ring that lies on the surface, and holds its Rh by only one carbon, so it's well on the way to splitting.", "In rev-vdW-DF2 2 of 6 starts of Rh(C2H4)2(Cp)* didn't stay as they were. The lowest of those became Rh(C2H4)(Cp)* + C2H4*, 0.33 eV below the given state, which may be short-lived.", "Rh(C2H4)2(Cp)* on the clean face has a ring that lies on the slab, and holds its Rh by only one carbon, so it's well on the way to splitting.", "In rev-vdW-DF2 3 of 4 starts of Rh(C2H4)2(Cp)* on the clean face didn't stay as they were. The lowest of those became Rh(C2H4)* + (Cp)* + C2H4*, 1.59 eV below the given state, which may be short-lived."]}, "run_times": ["a search for a fragment's layers with the learned potential PET-MAD (220 atoms): 8,551 s on 16 vCPUs (AMD EPYC).", "anneals by molecular dynamics, and relaxations with a learned potential, and not DFT (150 atoms): 144 s on one shared H100.", "relaxations with a learned potential, and not DFT (150 atoms): 2 s on one shared H100.", "rev-vdW-DF2 relaxation of a slab in our DFT code, 5 runs (150 atoms): 350 to 1,028 s each on 16 vCPUs (AMD EPYC, Intel Xeon).", "rev-vdW-DF2 single point on a slab in our DFT code, with a search for lower electronic states, 4 runs (150 to 173 atoms): 117 to 520 s each on 16 vCPUs (AMD EPYC, Intel Xeon).", "a search for a fragment's poses with the learned potential PET-MAD (143 atoms): 2,230 s on 16 vCPUs (AMD EPYC).", "a search for a step's saddles with the learned potential PET-MAD, 2 runs (143 to 173 atoms): 1,443 to 3,902 s each on 16 vCPUs (AMD EPYC, Intel Xeon).", "a search for a fragment's poses among spectators with the learned potential PET-MAD (173 atoms): 2,167 s on 16 vCPUs (Intel Xeon).", "rev-vdW-DF2 search for a saddle and its ends in our DFT code, with the learned potential PET-MAD choosing the steps (173 atoms): 2,375 s on 16 vCPUs (AMD EPYC).", "r²SCAN+rVV10 single point on a slab in our DFT code, with a search for lower electronic states, 2 runs (150 to 173 atoms): 335 to 591 s each on 16 vCPUs (AMD EPYC, Intel Xeon).", "optB88-vdW single point on a slab in our DFT code, with a search for lower electronic states, 2 runs (150 to 173 atoms): 113 to 198 s each on 16 vCPUs (Intel Xeon).", "RPBE single point on a slab in our DFT code, with a search for lower electronic states, 2 runs (150 to 173 atoms): 78 to 115 s each on 16 vCPUs (AMD EPYC, Intel Xeon).", "rev-vdW-DF2 force constants of an adsorbate by finite differences in our DFT code, 4 runs (173 atoms): 1,897 to 3,390 s each on 16 vCPUs (AMD EPYC, Intel Xeon)."]}